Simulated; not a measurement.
{"formula": "LiNbO3", "space_group": "R3c", "property": "point defect", "of": {"defect": "Ta on Li's site"}, "method": {"name": "DD-RSH-CAM supercell at one k-point, with the atoms relaxed from where r²SCAN left them after a search in PBEsol, and corrected for its size, with r²SCAN's changes of energy in a larger supercell of 190 atoms", "program": "VASP 6.6.1, with our DFT code for the band gap and the permittivities, and pydefect 0.10.1 for the correction", "known_error": "Only four levels of V to Ni in semiconductors were checked, which were 0.5 eV from measured ones on average and up to 1.2; those tests had no larger supercell, no relaxation in the hybrid and no 4d or 5d guest. This method failed a later check on impurities of many sorts, though it would have passed without the cases in Ge. It missed 6 of 24 measured levels, and we allowed at most a fifth. With each missed one put at a band edge, it was off by 19% of the gap on average, and a guess of mid-gap by 28%. That leaves out 82 more, which it hadn't settled or hadn't been run for. Of the 17 in hosts other than Ge it missed 3, and was off by 14%, against that guess's 25%."}, "notes": ["Charges from +4 to +2 were calculated, in a supercell of 80 atoms whose images lie 10.3 Å apart. There, at one mean-value k-point, away from Γ, VASP relaxed twelve defect structures with PBEsol, and then, with r²SCAN, the best at each charge that the defect held. A relaxation stops, often at its first step in the second functional, once it is predicted to gain under 4 meV more in the first or 8 meV in the second, and that gain is counted. One that runs out of steps may have up to 50 meV left. The size correction (after Kumagai and Oba) uses a static permittivity of 24 to 39 by axis.", "Where Ta has a partly filled d or f shell, its levels are less sure, since its starting structures and spins come from semilocal functionals, and a hybrid too can misplace such a shell.", "Each charge's spin was chosen at a k-point that splits degenerate levels, and in PBEsol unless another came close there, so a higher one may be the true one. Only the nearest neighbours are listed, so longer bonds may be left out.", "Spin–orbit coupling is left out, though it is strong in the 5d shell of Ta, so any level or spin that involves that shell is less sure.", "The remaining notes are on the crystal's structure and ground state.", "In a wide-gap oxide of Ti, V, Nb, Ta, Mo or W, the gap in r²SCAN is typically 0 to 15% below the measured edge of absorption, by our tests."], "caution": "Some of these results are doubtful; see the notes after them.", "values": {"host_band_gap_eV": 6.21, "stable_charges": null, "transition_levels": [{"charges": "+4/+3", "above_valence_band_eV": 4.66, "below_conduction_band_eV": 1.55}, {"charges": "+3/+2", "above_valence_band_eV": null, "below_conduction_band_eV": null}, {"charges": "+2/+1", "above_valence_band_eV": null, "below_conduction_band_eV": null}, {"charges": "+1/0", "above_valence_band_eV": null, "below_conduction_band_eV": null}], "capture_of_a_carrier": {"charge_before": 3, "captures": "hole", "zero_phonon_line_eV": 4.66, "relaxation_energy_eV": 0.82, "mean_phonon_energy_meV": 99, "huang_rhys_factor": 8.3, "classical_barrier_to_nonradiative_capture_eV": 4.48, "emission_peak_if_radiative_eV": 3.84, "emission_width_at_300_K_eV": 0.69}}, "structure": {"cell": {"a": 5.137, "c": 13.885}, "sites": [["Li", "6a", 0, 0, 0], ["Nb", "6a", 0, 0, 0.2178], ["O", "18b", 0.0448, 0.3436, 0.2808]], "relaxed_in": "r²SCAN", "starting_structure": "a measured one from the Crystallography Open Database"}, "ground_state": {"method": "r²SCAN", "program": "our DFT code", "energy_above_hull_meV_per_atom": 0, "magnetic_order": "none"}, "notes_on_the_results": {"notes": ["VASP then relaxed the perfect cell and three of the defect's structures in DD-RSH-CAM, on the same lattice. The perfect cell's atoms moved by up to 0.04 Å, which gained 0.47 eV, and the defect's structures were given the same moves beforehand. The valence-band top is the perfect cell's highest level, moved by r²SCAN's step from its k-point to the true top. The gap of 6.21 eV is DD-RSH-CAM's by our DFT code on r²SCAN's structure, plus the 0.15 eV by which relaxing widened it at the cell's k-point. DD-RSH-CAM's share of exact exchange falls from 100% at short range to 20% at long range, which is the inverse of the crystal's electronic permittivity, and is half way between at 0.3 Å. Where a band edge is made of d levels whose shell isn't full, DD-RSH-CAM's gap can be far too wide: by 1 to 3 eV in the monoxides from MnO to NiO (Liu et al., 2020, J. Phys.: Condens. Matter 32, 015502). In our tests it is 0.7 eV too wide in TiO₂, whose shell is empty, and in LiCoO₂, whose cobalt has no moment, it is 6.5 eV where HSE06 gives 4.2.", "With r²SCAN, VASP also relaxed the states that are stable or nearly so in a larger supercell, of 190 atoms whose images lie 13.7 Å apart, and corrected them likewise. That changed their energies by +0.06 eV at +4 and +0.06 eV at +3. DD-RSH-CAM wasn't run in that cell, and its energies at those charges are given the same changes.", "As the Fermi level rises through the gap, the defect's charge seems to go from +4 to +3, then +2, then +1, then 0. (+4/+3) lies 4.66 eV above the valence-band top and 1.55 eV below the conduction-band bottom. (+3/+2) isn't settled: at a charge of +2, a further electron may well be held like the one before it, but this method can't show by how much. (+2/+1) isn't settled: at a charge of +2, a further electron may well be held like the one before it, but this method can't show by how much. (+1/0) isn't settled: at a charge of +1, a further electron may well be held like the one before it, but this method can't show by how much. It isn't known whether the defect can turn negative.", "Counting from the valence-band top, the study from r²SCAN's energies, in HSE06's gap of 5.0 eV, has (+4/+3) at 4.10 eV; (+3/+2) not settled; (+2/+1) not settled; (+1/0) not settled. That puts (+4/+3) 0.93 eV below HSE06's conduction-band bottom. That study's energy at a charge of +3 isn't plain r²SCAN's, whose self-interaction tends to spread a carrier. The trapped electron's energy is taken from its orbital, as calculated in the same structure without that carrier. Not all of that study's levels are settled.", "At a charge of +4, it has 6 O at 1.92 to 2.06 Å, where Li had 6 O at 2.08 to 2.26 Å. At a charge of +3, with one unpaired electron and 74% of the atoms' spin on one Nb, it has 6 O at 1.91 to 2.07 Å, where Li had 6 O at 2.08 to 2.26 Å.", "The defect's own relaxation in DD-RSH-CAM gained 0.14 eV at +4 and 0.30 eV at +3. With self-interaction taken out, the study in r²SCAN traps an electron 0.93 eV from the conduction-band bottom, at a charge of +3. Methods can differ by half an eV or more on such a carrier, even on one structure.", "At a charge of +3 the defect can capture a hole from the valence-band top, which frees 4.66 eV. The atoms then move, by 1.4 amu^½ Å in mass-weighted distance, and give 0.82 eV to phonons, so the emission peaks at 3.84 eV. Of that relaxation, 0.22 eV is the correction for the cell's size, mostly for the ions' polarisation beyond it. The motion and its forces are only those within the cell. By the forces that set off that motion, the phonons' mean energy is 99 meV, and so the Huang–Rhys factor is 8.3. That makes the band 0.67 eV wide at half its height in the cold, and 0.69 eV at 300 K. The two states' parabolas cross 4.5 eV up, which is the classical barrier to capture without light. Any error in DD-RSH-CAM's gap passes into these energies. Stiff modes rule the phonons' mean energy, so the Huang–Rhys factor is a lower bound. This isn't the light of a transition within Ta's own d or f shells, which wasn't calculated. This hybrid's light wasn't checked against measurement.", "This defect has no settled list of stable charges in HSE06 or DD-RSH-CAM, so the functionals aren't compared on those, or on whether it has donor or acceptor levels. The one level that can be compared is (+4/+3): r²SCAN, HSE06 and DD-RSH-CAM put it 82%, 79% and 75% of the way up their gaps, and differ by 7% of the gap. Levels that aren't settled in r²SCAN, HSE06 or DD-RSH-CAM are left out of this comparison, and the functionals may differ more on those. These results aren't independent: each hybrid starts from r²SCAN's structures and spins and tries no other charge, and r²SCAN takes HSE06's band edges.", "Across a series of dopants on Li's site in this crystal, r²SCAN, HSE06 and DD-RSH-CAM mostly agree on the trend of the levels that all three give as values. Among 10 dopants, 13 pairs of those levels have the same charges and lie at least 5% of the gap apart in some functional, and all three put 11 of these pairs in the same order. That leaves out any level that one of them doesn't settle, on which they may agree less. On whether a dopant can turn positive, negative, both or neither anywhere in the gap, they agree for 7 of the 7 whose stable charges all three give."]}, "run_times": {"this_property": ["Our DFT code, r²SCAN DFPT permittivity and Born charges with their ground state (10 atoms, 108 k-points, further k-points of its own for the field's response): 11 s on 4 vCPUs (Intel Xeon).", "Our DFT code, RPA@r²SCAN dielectric matrix at one q-point with its ground state (10 atoms, 4 k-points, 950 empty bands, 150 eV screening cutoff): 3 s on 16 vCPUs (AMD EPYC).", "Our DFT code, DD-RSH-CAM single point (10 atoms, 4×4×4 k-mesh): 25 s on 16 vCPUs (AMD EPYC).", "Our DFT code, DD-RSH-CAM's screened stand-in single point with band energies (10 atoms, 4×4×4 k-mesh, bands at 5 k-points): 25 s on 16 vCPUs (AMD EPYC).", "Our DFT code, r²SCAN single point (10 atoms, 108 k-points): 6 s on 4 vCPUs (AMD EPYC).", "Our DFT code, HSE06 single point with band energies (10 atoms, 4×4×4 k-mesh, bands at 5 k-points): 23 s on 16 vCPUs (AMD EPYC).", "Our DFT code, r²SCAN single point with band energies (10 atoms, 6×6×6 k-mesh, bands at 4 k-points): 8 s on 4 vCPUs (AMD EPYC).", "Our DFT code, r²SCAN DFPT Γ-point phonons, permittivity and Born charges with their ground state (10 atoms, 108 k-points, further k-points of its own for the field's response): 26 s on 4 vCPUs (AMD EPYC 9R45).", "pydefect, finite-size charge corrections, 30 runs: 2 to 5 s each on 4 vCPUs, summing to 76 s.", "Its runs, timed or not, include those on the perfect crystal, and the semilocal search for the defect's structures."]}}